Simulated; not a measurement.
{"formula": "C9H16B10O", "space_group": "P-1", "property": "relaxed structure and formation energy", "method": {"name": "r²SCAN+rVV10", "program": "dft", "known_error": "On molecular and organic crystals with hydrogen in our tests, none with a Hubbard U, it put 14 formation energies 0.1 eV per atom below their measured enthalpies, and made volumes 5% too small, on average. Its competing phases and elements may have used any of our builds. Put on one zero, their energies agreed within 0.13 meV per atom in nine of ten, but about one magnetic run in fifty ended in another state."}, "notes": ["The hull is built from a list of measured and predicted phases of these elements, in the same method. Most of those were relaxed by a learned potential and then loosely by DFT, which in a few left the potential's cell as it was.", "The formation energy leaves out zero-point energy, which matters with so much hydrogen.", "The cohesive energy is relative to free atoms, and not to free molecules.", "An organic compound can lie far above the hull and still keep, since its bonds change only over high barriers.", "The groups are judged by their atoms' distances, and leave out bonds to metals.", "A label such as C1 counts that element's sites, in the structure's order.", "The formation energy is relative to graphite, H₂ molecules, α-rhombohedral B and O₂ molecules.", "Our list of phases has no other structure of this formula, so none was compared.", "In a crystal of molecules, the gap in r²SCAN+rVV10 was typically 35 to 45% narrower than by G₀W₀ in our tests."], "structure": {"cell": {"a": 6.562, "b": 7.608, "c": 14, "alpha": 82.89, "beta": 89.34, "gamma": 67.32}, "sites": [["C", "2i", 0.0606, 0.3111, 0.0754], ["C", "2i", 0.0507, 0.5645, 0.8599], ["C", "2i", 0.0565, 0.7734, 0.9716], ["C", "2i", 0.0877, 0.6716, 0.6396], ["C", "2i", 0.2202, 0.4597, 0.6653], ["C", "2i", 0.2731, 0.5281, 0.8413], ["C", "2i", 0.2768, 0.7389, 0.9532], ["C", "2i", 0.3539, 0.3832, 0.7743], ["C", "2i", 0.3872, 0.6157, 0.8872], ["H", "2i", 0.0253, 0.1348, 0.9748], ["H", "2i", 0.045, 0.6446, 0.4089], ["H", "2i", 0.0814, 0.289, 0.337], ["H", "2i", 0.0833, 0.7062, 0.5616], ["H", "2i", 0.1115, 0.0057, 0.7542], ["H", "2i", 0.1625, 0.7566, 0.6719], ["H", "2i", 0.2309, 0.2855, 0.0599], ["H", "2i", 0.2296, 0.9194, 0.3915], ["H", "2i", 0.255, 0.8224, 0.1802], ["H", "2i", 0.363, 0.8064, 0.9918], ["H", "2i", 0.3507, 0.1344, 0.9043], ["H", "2i", 0.3532, 0.3933, 0.5041], ["H", "2i", 0.37, 0.9819, 0.5691], ["H", "2i", 0.3825, 0.1561, 0.2358], ["H", "2i", 0.4256, 0.4937, 0.3406], ["H", "2i", 0.4408, 0.4163, 0.1278], ["B", "2i", 0.1198, 0.3407, 0.7577], ["B", "2i", 0.1245, 0.2959, 0.6363], ["B", "2i", 0.2147, 0.1015, 0.7322], ["B", "2i", 0.3607, 0.1617, 0.8194], ["B", "2i", 0.3638, 0.319, 0.5843], ["B", "2i", 0.3659, 0.0887, 0.6248], ["B", "2i", 0.3986, 0.8541, 0.3521], ["B", "2i", 0.4055, 0.8076, 0.2308], ["B", "2i", 0.4889, 0.9915, 0.2619], ["B", "2i", 0.4988, 0.6138, 0.3264], ["O", "2i", 0.0425, 0.535, 0.1878]], "relaxed_in": "r²SCAN+rVV10", "before_relaxation": {"source": "a measured one from the Crystallography Open Database", "space_group": "P-1", "cell": {"a": 6.678, "b": 7.724, "c": 14.17, "alpha": 83.44, "beta": 89.35, "gamma": 67.2}, "sites": [["C", "2i", 0.0534, 0.3143, 0.0768], ["C", "2i", 0.0558, 0.5623, 0.8591], ["C", "2i", 0.061, 0.7699, 0.9695], ["C", "2i", 0.0912, 0.6671, 0.6405], ["C", "2i", 0.222, 0.4572, 0.6657], ["C", "2i", 0.2742, 0.5265, 0.8397], ["C", "2i", 0.2771, 0.736, 0.95], ["C", "2i", 0.3539, 0.3824, 0.7725], ["C", "2i", 0.386, 0.6137, 0.8848], ["H", "2i", 0.0095, 0.1478, 0.9847], ["H", "2i", 0.0288, 0.6659, 0.4062], ["H", "2i", 0.0553, 0.3001, 0.3353], ["H", "2i", 0.0818, 0.6985, 0.5712], ["H", "2i", 0.1196, 0.0155, 0.7499], ["H", "2i", 0.1628, 0.7388, 0.6691], ["H", "2i", 0.2019, 0.2879, 0.0647], ["H", "2i", 0.2452, 0.9181, 0.3895], ["H", "2i", 0.2585, 0.8371, 0.1891], ["H", "2i", 0.3508, 0.7972, 0.9818], ["H", "2i", 0.3618, 0.113, 0.8943], ["H", "2i", 0.3646, 0.3671, 0.5074], ["H", "2i", 0.3668, 0.9895, 0.5732], ["H", "2i", 0.3932, 0.1414, 0.2419], ["H", "2i", 0.4105, 0.521, 0.3449], ["H", "2i", 0.4667, 0.4096, 0.1286], ["B", "2i", 0.1216, 0.3413, 0.7568], ["B", "2i", 0.1256, 0.2965, 0.6364], ["B", "2i", 0.2145, 0.1055, 0.7307], ["B", "2i", 0.3601, 0.1645, 0.817], ["B", "2i", 0.3624, 0.3178, 0.5847], ["B", "2i", 0.3636, 0.0911, 0.6242], ["B", "2i", 0.4026, 0.8537, 0.3534], ["B", "2i", 0.4093, 0.8065, 0.2331], ["B", "2i", 0.4921, 0.9879, 0.2641], ["B", "2i", 0.4996, 0.6165, 0.3274], ["O", "2i", 0.0383, 0.5356, 0.1887]]}}, "values": {"formation_energy_eV_per_atom": -0.149, "energy_above_hull_meV_per_atom": 160, "cohesive_energy_eV_per_atom": 4.94, "band_gap_eV": 4.0, "gap_is_direct": false, "least_direct_gap_eV": 4.01, "density_g_per_cm3": 1.29, "volume_Å3_per_atom": 8.88, "magnetic_order": "none", "covalent_groups_of_non_metals_per_formula_unit": {"C9H16B10O": 1}, "dimensions_of_bonding": 0, "is_polar": false, "nearest_neighbours_Å": {"C–H": 1.08, "H–B": 1.18, "C–O": 1.37, "C–C": 1.38, "B–O": 1.41}, "neighbours": {"C1, C3, C7 and C9": "1 H at 1.08 Å and 2 C at 1.38 to 1.39 Å (C–C–C 118 to 122°)", "C2": "1 O at 1.37 Å and 2 C at 1.38 and 1.40 Å", "C4": "3 H at 1.09 Å and 1 C at 1.51 Å", "C5 and C8": "2 C (1 at 1.47 to 1.51 and 1 at 1.69 Å) and 4 B at 1.68 to 1.75 Å", "C6": "3 C (1 at 1.38, 1 at 1.40 and 1 at 1.47 Å)", "H1, H3, H4, H6, H7, H10 and H16": "1 C at 1.08 to 1.09 Å", "H2, H5, H8, H9, H11, H12, H13, H14 and H15": "1 B at 1.18 to 1.19 Å", "B1": "1 O at 1.41 Å, 2 C at 1.71 and 1.75 Å and 3 B (1 at 1.76, 1 at 1.77 and 1 at 1.78 Å)", "B2, B4, B5 and B8": "1 H at 1.18 to 1.19 Å, 1 C at 1.68 to 1.71 Å and 4 B at 1.74 to 1.79 Å", "B3, B6, B7 and B9": "1 H at 1.18 to 1.19 Å and 5 B at 1.74 to 1.80 Å", "B10": "1 H at 1.18 Å, 2 C at 1.70 and 1.71 Å and 3 B (1 at 1.77 and 2 at 1.78 Å)", "O": "1 C at 1.37 Å and 1 B at 1.41 Å (C–O–B 109°)"}, "lowest_mixture_of_other_formulas": [{"formula": "CH4", "space_group": "I-43m", "share_of_atoms": 0.556, "formation_energy_eV_per_atom": -0.258, "structure_is_from": "the Materials Project"}, {"formula": "B6O", "space_group": "R-3m", "share_of_atoms": 0.194, "formation_energy_eV_per_atom": -0.763, "structure_is_from": "the Materials Project"}, {"formula": "B4C", "space_group": "Cm", "share_of_atoms": 0.139, "formation_energy_eV_per_atom": -0.13, "structure_is_from": "the Materials Project"}, {"formula": "C", "share_of_atoms": 0.111}], "energy_above_that_mixture_meV_per_atom": 160}, "measured": ["Measured at 130 K: a = 6.678 Å, b = 7.724 Å, c = 14.170 Å, α = 83.44°, β = 89.35° and γ = 67.20° (Cui et al., Dalton transactions, 2020; COD 7703222). The relaxed volume is 4.4% smaller. In the measured cell, the relaxed fractional coordinates put every atom but H within 0.06 Å of its measured place, and every H within 0.22 Å. A measured place of H is often rough, above all where it was found with X-rays, which hardly see H and put it too near the atom that it is bonded to."], "notes_on_the_results": {"notes": ["DFT reaches this structure both by itself and after a learned potential has taken the relaxation's first steps. No distortion of lower symmetry was looked for, except any that an order of spins or orbitals brings, so the crystal may be unstable against one.", "The strongest bonds, judged by their lengths, form separate C₉H₁₆B₁₀O groups, and the shortest contact between those is H–H at 2.23 Å. Between atoms other than H it is C–C at 3.18 Å.", "No moments survive from a start with parallel spins.", "The band gap is indirect, from the zone-boundary point k = (0, 0.5, 0) to the zone-boundary point k = (0, 0, 0.5). The least direct gap lies at the zone-boundary point k = (0, 0, 0.5). Here k is in the reciprocal axes of the conventional cell."]}, "run_times": {"relaxation_and_ground_state": ["The learned potential PET-MAD, first guess at the structure, which DFT may not use (72 atoms): 24 s on 4 vCPUs (Intel Xeon).", "r²SCAN+rVV10 single point, 2 runs (72 atoms, 18 k-points, spin-polarised): 16 to 18 s each on 16 vCPUs (AMD EPYC).", "r²SCAN+rVV10 relaxation, 3 runs (72 atoms): from 17 s (12 k-points, 8 steps) to 43 s (72 k-points, 2 steps) on 16 vCPUs (AMD EPYC), summing to 90 s.", "r²SCAN+rVV10 single point with band energies, 2 runs (72 atoms, 18 k-points): 8 s (bands at 25 k-points) and 30 s (bands at 81 k-points) on 16 vCPUs (AMD EPYC).", "Together these used 45 vCPU-minutes."]}}